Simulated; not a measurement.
{"formula": "Cs2PbUS4", "space_group": "P2/m", "property": "altermagnetism and spin splitting", "method": {"name": "r²SCAN+rVV10", "program": "dft", "known_error": "Its classing of a given order agreed with a second analysis for all 137 antiferromagnets in our tests, so it is as sure as the calculated order and structure."}, "notes": ["These values belong to the calculated collinear order, which may well not be the real one, and another order would have others.", "The values leave out spin–orbit coupling.", "The remaining notes are on the crystal's structure and ground state.", "A partly filled 5f shell has several states in r²SCAN, and a calculation can end in one that is up to 0.1 eV per atom above the lowest, with another gap and another ranking of the magnetic orders.", "The moments on uranium are the spins alone, without the orbital moment, which opposes the spin and is usually as large or larger. The real moments on uranium, and their order, may be quite different, or they may vanish.", "r²SCAN puts the filled 5f levels of uranium too high and the empty ones too low, so the real gap may be much wider than r²SCAN's.", "r²SCAN+rVV10 can choose the wrong magnetic order, or give one to a crystal that really has none."], "caution": "The crystal's structure or ground state is in some doubt; see the notes after the results.", "values": {"is_altermagnet": false, "largest_spin_moment_within_a_sphere_μB": 1.92}, "structure": {"cell": {"a": 7.349, "b": 4.211, "c": 8.295, "beta": 106.66}, "sites": [["Cs", "1a", 0, 0, 0], ["Cs", "1e", 0.5, 0.5, 0], ["Pb", "1f", 0, 0.5, 0.5], ["U", "1g", 0.5, 0, 0.5], ["S", "2m", 0.2592, 0, 0.6881], ["S", "2n", 0.2916, 0.5, 0.3158]], "relaxed_in": "r²SCAN+rVV10", "starting_structure": "a calculated one from the Alexandria database"}, "ground_state": {"method": "r²SCAN+rVV10", "program": "dft", "energy_above_hull_meV_per_atom": 0, "magnetic_order": "antiferromagnetic", "kind_of_order_is_decided_in_this_method": false}, "notes_on_the_results": {"notes": ["In the calculated order, spins are parallel out to 4.21 Å, and opposed in all of the U–U pairs at 7.35 Å and in none at 8.30 Å. The real crystal's pattern can be another.", "It isn't an altermagnet, since a translation takes one spin's atoms to the other's, which makes the two spins' bands the same at every k-point. None of the orders that were searched is one.", "The remaining notes are on the crystal's structure and ground state.", "The magnetic order is undecided, since the lowest states are too close to rank with confidence.", "The gap depends on the order: in r²SCAN+rVV10 and on the same k-points, another state, with a net moment of 2.0 μB per formula unit, has a gap that is 0.05 eV narrower."]}}